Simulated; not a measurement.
{"formula": "Ba2LuBiO6", "space_group": "R-3", "property": "electronic permittivity and Born charges", "method": {"name": "HSE06 perturbation theory, with the ions held, on the structure from r²SCAN", "program": "dft", "known_error": "In our tests of HSE06 on 19 crystals without moments, the electronic permittivity was typically 2% from the measured one, and at worst 35% too low."}, "notes": ["The indices and the reflectance, at normal incidence, hold well below the gap and above the vibrations, and the polarisability is by Clausius and Mossotti's relation. A single permittivity is a mean over directions, and the single index and the reflectance follow from the mean electronic permittivity. The principal indices are listed lowest first, and the birefringence is their spread.", "Tensors have x along a and y in the plane of a and b, and a Born tensor is that of the atom at its site's listed position, with a row for each direction of the field.", "The structure's stability wasn't tested in HSE06.", "The values leave out spin–orbit coupling.", "The remaining notes are on the crystal's structure and ground state.", "The gap in r²SCAN is typically 20 to 30% too narrow, by our tests."], "structure": {"cell": {"a": 6.038, "c": 14.723}, "sites": [["Ba", "6c", 0, 0, 0.2502], ["Lu", "3a", 0, 0, 0], ["Bi", "3b", 0, 0, 0.5], ["O", "18f", 0.007, 0.4683, 0.2486]], "relaxed_in": "r²SCAN", "starting_structure": "a calculated one from the Materials Project"}, "values": {"electronic_permittivity": 4.22, "refractive_index": 2.06, "principal_refractive_indices": [2.048, 2.059, 2.059], "birefringence": 0.011, "reflectance_below_the_gap": 0.119, "electronic_polarisability_Å3_per_formula_unit": 19.2, "electronic_permittivity_tensor": [[4.24, 0, 0], [0, 4.24, 0], [0, 0, 4.2]], "born_charges_e": [{"site": "Ba", "mean": 2.71, "tensor": [[2.74, 0.04, 0], [-0.04, 2.74, 0], [0, 0, 2.65]]}, {"site": "Lu", "mean": 4.44, "tensor": [[4.46, -0.23, 0], [0.23, 4.46, 0], [0, 0, 4.39]]}, {"site": "Bi", "mean": 4.89, "tensor": [[4.9, 0.09, 0], [-0.09, 4.9, 0], [0, 0, 4.89]]}, {"site": "O", "mean": -2.46, "tensor": [[-2.7, -0.43, 0.63], [-0.45, -2.24, 0.39], [0.65, 0.38, -2.43]]}]}, "ground_state": {"method": "r²SCAN", "program": "dft", "energy_above_hull_meV_per_atom": 0, "magnetic_order": "none"}, "run_times": {"this_property": ["HSE06 single point (10 atoms, 3×3×3 k-mesh): 12 s on 16 vCPUs (AMD EPYC).", "HSE06 DFPT permittivity and Born charges with their ground state (10 atoms, 3×3×3 k-mesh, further k-points of its own for the field's response): 37 s on 16 vCPUs (AMD EPYC).", "Together these used 13 vCPU-minutes."]}}